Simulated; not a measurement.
{"material": "amorphous SiO₂/largely crystalline HfO₂ with an oxide layer of 75% La and 25% Zr", "family": "dipole layers between amorphous silica and largely crystalline hafnia", "design": {"dopant": "La", "codopant": "Zr", "share": 25}, "added_cations_1e14_per_cm2": {"La": 5.44, "Zr": 1.81}, "method": "Learned potentials made this structure. NEP89 quenched the two films, and PET-MAD relaxed them, and then, with every mass set to 25 u, melted the middle of the stack at 5000 K, held it at 3200 K for 4.5 ps, cooled it to 1400 K in 9 ps and then to 100 K, and relaxed it. r²SCAN at 500 eV (PAW, Γ point, dipole correction) then relaxed it for up to 12 steps, towards 0.12 eV/Å. Atoms tagged 0 stayed where the potentials put them, and those tagged 2 moved as one body. The undoped stacks' and crystalline oxides' values were calculated beforehand in the DFT code, with the same PAW files. A threshold shift is the vacuum step of a blank, which is the same stack with a layer of HfO₂, less this stack's.", "check_against_measurements": "This method missed its check: for six elements, differences between mean shifts were 0.32 V off, where 0.25 was allowed and predicting no change gives 0.44. That supports a large change's direction, and not its size. The other quantities are unchecked. No measured shift was compared for Zr.", "limits": "There is no silicon channel, gate metal or fixed charge, and the layer was put at the interface by hand. The potentials have no explicit long-range electrostatics. PET-MAD's energies favour large dipoles more than r²SCAN's do, so it probably exaggerates differences between layers. The slab's free faces can set its gap. The melt's height is fixed by an assumed volume for each oxide, which the added thickness mostly repeats.", "note": "This is one small glass. Its step scatters from glass to glass by 0.6 to 1.2 V, depending on the layer, so only the mean of many is a prediction. A state's shares are as the DFT code divides it among the atoms, and another division would give other shares.", "zero_of_the_shifts": "The blank only adds HfO₂ to HfO₂, which should shift nothing, yet its vacuum step lies 0.26 ± 0.05 V from that of the stack with no layer, for an unknown cause. So the zero of these shifts is unsure by about that much, and those from the blank were mostly more negative than the measured ones.", "threshold_shift_of_all_cells_V": {"mean": -0.582, "standard_error": 0.071, "cells": 128, "mean_from_the_stack_with_no_layer": -0.317}, "r2SCAN": {"vacuum_step_hafnia_less_silica_eV": -1.413, "slab_gap_eV": 4.106, "highest_filled_state_shares": {"O": 0.93, "Si": 0.01, "Hf": 0.02, "La": 0.04, "Zr": 0.01}, "lowest_empty_state_shares": {"O": 0.41, "Si": 0.0, "Hf": 0.57, "La": 0.02, "Zr": 0.0}, "threshold_shift_V": -0.112, "largest_force_left_eV_per_angstrom": 0.076, "dopants": {"La": {"effective_coordination_number": 5.73, "oxygen_bond_angstrom": 2.447, "share_of_its_oxygens_on_Si": 0.47, "share_of_its_oxygens_on_Hf": 0.6}, "Zr": {"effective_coordination_number": 5.25, "oxygen_bond_angstrom": 2.077, "share_of_its_oxygens_on_Si": 0.36, "share_of_its_oxygens_on_Hf": 0.73}}, "Si_O_Si_bridges": 39, "oxygens_on_one_Si": 18, "O_O_bonds": 0}, "structure_from_the_learned_potentials": {"cell_angstrom": [10.5, 10.5, 29.0], "elements": "O Si Si O O O Si O O O O Si O Si Si O Si Si O O O Si Si O O O O O O O O O Si O O O Si Si O O O Si O O O O Si O Si O Si O O O O Si O O Si Si O O Si Si O O Si O Si O O O Hf O O Hf O O Hf O O O Hf Hf Hf O O Hf O O Hf O O Hf O O O Hf O O O O O O Hf Hf O O O O O O O O O O O Hf Hf O O O O O O Hf Hf O O Hf O O Hf Hf Hf O O O O Hf O Hf Hf Hf La O O La O La O O La La La O O O Zr Zr O O O O O", "tags": "110111100111101011111011101101111001010000000011000001100111110010010000122122112221122122111222111111122111211212221221112122122211222221111221111111111111111111111", "positions_angstrom": [[1.346, 2.405, 9.307], [1.916, 8.198, 9.146], [0.545, 3.571, 8.602], [0.071, 6.87, 15.125], [10.49, 4.65, 9.693], [8.815, 3.912, 11.57], [10.001, 10.359, 13.928], [4.433, 6.752, 5.015], [5.133, 9.379, 5.511], [6.688, 2.476, 12.04], [4.845, 5.496, 9.227], [7.205, 3.905, 11.484], [9.358, 3.947, 15.629], [8.955, 9.348, 6.652], [5.795, 9.757, 14.759], [5.259, 4.156, 5.071], [9.713, 7.584, 10.477], [6.65, 5.784, 14.019], [3.312, 10.269, 12.247], [7.068, 9.073, 8.896], [2.697, 2.467, 12.628], [8.358, 6.497, 7.905], [3.953, 9.354, 11.074], [2.401, 4.982, 13.889], [5.095, 10.268, 10.323], [4.256, 7.725, 7.453], [8.86, 6.743, 9.401], [6.737, 4.988, 12.614], [6.817, 6.023, 7.829], [6.499, 9.961, 13.319], [9.845, 6.419, 11.636], [5.199, 6.463, 14.087], [6.124, 10.394, 9.112], [9.848, 2.943, 7.628], [9.446, 10.3, 7.866], [2.195, 9.003, 14.994], [4.066, 5.213, 5.449], [10.096, 4.819, 11.249], [5.896, 3.523, 7.482], [5.955, 1.586, 5.556], [10.474, 4.151, 5.339], [6.244, 3.152, 5.936], [1.408, 8.662, 7.689], [2.59, 8.597, 5.448], [10.284, 9.016, 5.726], [8.441, 7.936, 7.226], [1.789, 3.641, 13.259], [9.128, 9.147, 10.455], [6.064, 0.06, 6.17], [7.864, 3.404, 5.749], [1.165, 8.214, 6.156], [2.559, 4.74, 5.002], [1.379, 4.453, 7.505], [7.499, 0.788, 9.525], [4.164, 7.881, 11.579], [1.242, 4.994, 5.953], [0.971, 6.608, 5.985], [2.574, 6.728, 9.079], [9.174, 7.632, 14.785], [8.44, 9.964, 9.205], [0.604, 0.265, 12.845], [6.851, 4.171, 9.91], [9.262, 3.897, 6.413], [3.867, 6.323, 8.242], [2.781, 9.4, 9.835], [5.434, 0.229, 7.669], [4.122, 8.143, 5.854], [0.739, 7.958, 10.196], [6.134, 4.733, 8.543], [9.126, 5.378, 7.055], [7.634, 10.082, 6.012], [3.843, 5.244, 7.048], [6.93, 1.419, 13.66], [5.583, 7.718, 22.182], [5.582, 10.441, 21.988], [9.978, 2.081, 15.845], [9.083, 7.718, 22.18], [7.335, 5.232, 23.943], [2.162, 1.967, 18.643], [0.541, 5.463, 18.183], [9.085, 10.441, 21.989], [0.332, 2.791, 23.993], [9.083, 3.939, 23.57], [9.098, 5.817, 19.185], [8.998, 1.93, 19.328], [3.832, 5.232, 23.943], [9.081, 2.467, 22.18], [2.278, 9.297, 19.993], [3.832, 8.04, 23.995], [7.332, 2.79, 23.998], [9.073, 9.06, 20.253], [0.437, 9.076, 20.584], [8.855, 8.439, 16.166], [9.084, 9.188, 23.572], [0.333, 8.04, 23.994], [0.334, 10.482, 23.945], [6.951, 9.04, 19.89], [1.948, 5.781, 19.644], [6.129, 0.285, 18.062], [6.924, 10.242, 15.843], [7.27, 6.403, 20.289], [4.339, 9.013, 19.93], [0.365, 1.769, 20.064], [0.332, 5.232, 23.943], [2.083, 3.938, 23.57], [7.645, 9.254, 17.555], [3.92, 6.321, 20.378], [0.162, 0.126, 15.436], [7.333, 10.481, 23.945], [7.263, 1.408, 20.365], [6.06, 8.017, 17.623], [9.084, 5.192, 21.986], [2.756, 3.892, 19.209], [2.084, 10.441, 21.988], [5.583, 5.192, 21.987], [5.583, 2.467, 22.183], [5.188, 5.789, 18.224], [5.583, 3.938, 23.57], [7.332, 6.603, 22.47], [1.07, 2.84, 14.538], [3.594, 1.801, 17.126], [0.228, 6.338, 20.46], [2.083, 2.466, 22.18], [1.938, 10.409, 18.432], [3.833, 2.791, 23.996], [3.832, 1.352, 22.471], [5.609, 7.356, 19.537], [7.333, 8.04, 23.997], [2.082, 5.192, 21.987], [2.083, 9.188, 23.571], [8.504, 3.857, 19.094], [3.918, 1.364, 20.202], [0.332, 6.602, 22.469], [5.584, 9.188, 23.572], [0.331, 1.352, 22.47], [2.082, 7.718, 22.179], [3.833, 10.482, 23.946], [8.9, 1.107, 14.005], [8.6, 2.004, 17.29], [7.72, 4.015, 16.859], [4.955, 0.746, 14.741], [7.332, 1.352, 22.471], [3.832, 6.603, 22.469], [5.577, 0.139, 19.931], [1.71, 1.069, 11.0], [6.79, 2.55, 15.283], [9.477, 8.854, 13.709], [1.14, 4.938, 16.029], [6.049, 3.177, 17.824], [1.007, 8.527, 16.816], [4.887, 8.568, 15.252], [7.949, 6.771, 14.164], [5.084, 4.01, 19.773], [2.581, 0.677, 14.445], [3.127, 7.329, 13.621], [6.489, 5.127, 15.538], [0.846, 2.488, 17.244], [3.126, 6.489, 16.176], [5.542, 1.602, 16.686], [5.061, 6.647, 16.326], [8.964, 10.41, 18.746], [9.076, 7.859, 18.704], [2.125, 7.662, 18.841], [8.25, 5.793, 17.418], [0.753, 4.111, 12.103]]}, "structure_after_r2SCAN": {"cell_angstrom": [10.5, 10.5, 29.0], "elements": "O Si Si O O O Si O O O O Si O Si Si O Si Si O O O Si Si O O O O O O O O O Si O O O Si Si O O O Si O O O O Si O Si O Si O O O O Si O O Si Si O O Si Si O O Si O Si O O O Hf O O Hf O O Hf O O O Hf Hf Hf O O Hf O O Hf O O Hf O O O Hf O O O O O O Hf Hf O O O O O O O O O O O Hf Hf O O O O O O Hf Hf O O Hf O O Hf Hf Hf O O O O Hf O Hf Hf Hf La O O La O La O O La La La O O O Zr Zr O O O O O", "tags": "110111100111101011111011101101111001010000000011000001100111110010010000122122112221122122111222111111122111211212221221112122122211222221111221111111111111111111111", "positions_angstrom": [[1.379, 2.404, 9.252], [1.939, 8.197, 9.132], [0.545, 3.571, 8.602], [0.098, 6.972, 14.854], [10.47, 4.632, 9.684], [8.822, 3.974, 11.62], [10.064, 10.489, 13.717], [4.433, 6.752, 5.015], [5.133, 9.379, 5.511], [6.645, 2.565, 11.905], [4.839, 5.481, 9.225], [7.222, 3.988, 11.427], [9.4, 4.065, 15.324], [8.955, 9.348, 6.652], [5.806, 9.886, 14.55], [5.259, 4.156, 5.071], [9.745, 7.607, 10.468], [6.664, 5.963, 13.842], [3.36, 10.063, 12.255], [7.064, 9.082, 8.897], [2.853, 2.497, 12.496], [8.358, 6.497, 7.905], [4.042, 9.288, 11.005], [2.547, 5.03, 13.701], [5.107, 10.332, 10.314], [4.256, 7.725, 7.453], [8.912, 6.759, 9.383], [6.693, 5.108, 12.478], [6.817, 6.023, 7.829], [6.495, 10.032, 13.099], [9.909, 6.436, 11.615], [5.253, 6.719, 13.929], [6.144, 10.417, 9.103], [9.848, 2.943, 7.628], [9.446, 10.3, 7.866], [2.142, 9.058, 14.827], [4.066, 5.213, 5.449], [10.124, 4.828, 11.244], [5.896, 3.523, 7.482], [5.955, 1.586, 5.556], [10.474, 4.151, 5.339], [6.244, 3.152, 5.936], [1.408, 8.662, 7.689], [2.59, 8.597, 5.448], [10.284, 9.016, 5.726], [8.441, 7.936, 7.226], [1.935, 3.664, 13.12], [9.126, 9.153, 10.447], [6.064, 0.06, 6.17], [7.864, 3.404, 5.749], [1.165, 8.214, 6.156], [2.559, 4.74, 5.002], [1.379, 4.453, 7.505], [7.519, 0.802, 9.505], [4.277, 7.787, 11.38], [1.242, 4.994, 5.953], [0.971, 6.608, 5.985], [2.556, 6.71, 9.064], [9.22, 7.772, 14.543], [8.448, 9.963, 9.201], [0.689, 0.393, 12.656], [6.942, 4.218, 9.847], [9.262, 3.897, 6.413], [3.867, 6.323, 8.242], [2.868, 9.379, 9.762], [5.434, 0.229, 7.669], [4.122, 8.143, 5.854], [0.772, 8.023, 10.208], [6.134, 4.733, 8.543], [9.126, 5.378, 7.055], [7.634, 10.082, 6.012], [3.843, 5.244, 7.048], [6.976, 1.493, 13.483], [5.699, 7.946, 21.917], [5.698, 10.669, 21.724], [10.02, 2.218, 15.61], [9.198, 7.946, 21.916], [7.45, 5.46, 23.678], [2.209, 2.189, 18.39], [0.659, 5.827, 17.869], [9.201, 10.669, 21.724], [0.448, 3.019, 23.728], [9.198, 4.167, 23.305], [9.204, 6.034, 18.901], [9.111, 2.142, 19.056], [3.947, 5.46, 23.679], [9.196, 2.695, 21.916], [2.395, 9.566, 19.74], [3.948, 8.268, 23.731], [7.448, 3.018, 23.734], [9.2, 9.294, 19.996], [0.56, 9.25, 20.35], [8.922, 8.585, 15.925], [9.2, 9.416, 23.307], [0.449, 8.268, 23.73], [0.449, 10.711, 23.681], [7.067, 9.271, 19.608], [2.062, 6.024, 19.369], [6.2, 0.494, 17.788], [6.991, 10.373, 15.575], [7.388, 6.636, 20.023], [4.449, 9.238, 19.686], [0.465, 1.966, 19.857], [0.447, 5.461, 23.679], [2.199, 4.166, 23.305], [7.726, 9.46, 17.305], [4.028, 6.54, 20.128], [0.189, 0.254, 15.241], [7.448, 10.709, 23.681], [7.379, 1.632, 20.094], [6.17, 8.211, 17.382], [9.2, 5.42, 21.721], [2.821, 4.121, 18.92], [2.199, 10.669, 21.724], [5.699, 5.42, 21.722], [5.699, 2.695, 21.918], [5.276, 6.005, 18.002], [5.699, 4.167, 23.306], [7.448, 6.831, 22.205], [1.217, 2.896, 14.417], [3.61, 1.999, 16.847], [0.338, 6.518, 20.196], [2.199, 2.694, 21.916], [1.994, 10.636, 18.181], [3.948, 3.019, 23.731], [3.948, 1.58, 22.207], [5.716, 7.582, 19.296], [7.449, 8.268, 23.732], [2.198, 5.42, 21.722], [2.199, 9.416, 23.306], [8.613, 4.068, 18.825], [4.018, 1.584, 19.936], [0.448, 6.83, 22.204], [5.699, 9.416, 23.307], [0.447, 1.58, 22.206], [2.198, 7.946, 21.914], [3.948, 10.71, 23.682], [8.96, 1.228, 13.772], [8.628, 2.184, 17.036], [7.796, 4.2, 16.6], [5.023, 0.906, 14.525], [7.448, 1.58, 22.207], [3.948, 6.831, 22.204], [5.689, 0.359, 19.666], [1.952, 1.079, 10.874], [6.843, 2.707, 15.049], [9.524, 8.991, 13.465], [1.191, 5.058, 15.773], [6.109, 3.38, 17.579], [0.976, 8.57, 16.671], [4.821, 8.796, 15.123], [7.975, 6.93, 13.938], [5.16, 4.222, 19.515], [2.634, 0.7, 14.37], [3.098, 7.443, 13.423], [6.505, 5.305, 15.354], [0.812, 2.706, 17.093], [3.15, 6.628, 15.988], [5.576, 1.819, 16.439], [5.078, 6.858, 16.115], [9.082, 10.628, 18.482], [9.194, 8.077, 18.45], [2.262, 7.912, 18.634], [8.398, 5.975, 17.122], [0.81, 4.112, 12.042]]}, "run_times": ["melt and quench of 2 cells with the learned potential PET-MAD, 64 runs (165 atoms): 2,070 to 5,464 s each on 4 vCPUs (AMD EPYC, Intel Xeon).", "r²SCAN relaxation, 128 runs (165 atoms): 116 to 907 s each on 16 vCPUs (AMD EPYC, Intel Xeon).", "HSE06 single point, 4 runs (165 atoms): 551 to 879 s each on 16 vCPUs (AMD EPYC, Intel Xeon)."]}